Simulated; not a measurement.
{"formula": "Er2Cu(SO4)2(TeO3)2", "space_group": "P-1", "property": "infrared spectrum", "method": {"name": "r²SCAN, from the harmonic vibrations at Γ and the Born charges, with those charges from Berry phases, and with the electronic permittivity in HSE06", "program": "our DFT code", "known_error": "In our tests of r²SCAN on 200 measured infrared and Raman lines of 41 crystals, half of the frequencies were within 1.6% and nine in ten within 7%, soft ones worst, but no intensity was compared with a measurement; none of those tests used our PAW files with 4f in the core or was on a magnet."}, "notes": ["In our tests HSE06's electronic permittivity was 5% below the measured one in MnO, and 7 to 25% below PBEsol+U's in four oxides.", "By symmetry, the optical modes are 30Ag, seen in Raman spectra alone; and 30Au, seen in infrared spectra alone.", "Only a few kinds of bond are examined in naming a mode's motion, so it may also stretch others.", "The lines are at their harmonic, transverse frequencies. Stability away from Γ wasn't calculated. Intensities are areas, averaged over directions and for a mole of the formula as it's written. A relative one has the largest as 100, and is null where symmetry forbids the line. Only the main shares of the kinetic energy are given.", "The values leave out spin–orbit coupling.", "The remaining notes are on the crystal's structure and ground state.", "Er is calculated as trivalent, with its 4f electrons held in the core, so their moment and levels are left out. Its PAW file is pslibrary's, regenerated with an added f projector that was set by agreement with VASP.", "The ground state's values with spin–orbit coupling are our DFT code's without it, plus the changes that VASP finds in r²SCAN, since our DFT code can't add it with our PAW files that hold 4f electrons in the core.", "r²SCAN can choose the wrong magnetic order, or give one to a crystal that really has none."], "caution": "Some of these results are doubtful; see the notes after them.", "structure": {"cell": {"a": 5.139, "b": 7.79, "c": 8.068, "alpha": 62.44, "beta": 74.02, "gamma": 85.17}, "sites": [["Er", "2i", 0.0657, 0.2506, 0.5212], ["Cu", "1a", 0, 0, 0], ["Te", "2i", 0.4931, 0.726, 0.1545], ["S", "2i", 0.2581, 0.7466, 0.749], ["O", "2i", 0.1431, 0.7424, 0.9377], ["O", "2i", 0.1481, 0.5843, 0.7364], ["O", "2i", 0.176, 0.9226, 0.5923], ["O", "2i", 0.2517, 0.9275, 0.1588], ["O", "2i", 0.2507, 0.5581, 0.3902], ["O", "2i", 0.2709, 0.1874, 0.7534], ["O", "2i", 0.4446, 0.2603, 0.289]], "relaxed_in": "r²SCAN", "starting_structure": "a measured one from the Crystallography Open Database"}, "values": {"infrared_active_lines": 30, "strongest_line_cm-1": 1187, "its_intensity_km_per_mol": 2358, "total_intensity_km_per_mol": 14463, "highest_polar_longitudinal_frequency_cm-1": 1252, "lines": [{"frequency_cm-1": 75, "symmetry": "Ag", "relative_intensity": null, "raman_active": true, "kinetic_energy": "O 47%, Er 36%"}, {"frequency_cm-1": 92, "symmetry": "Ag", "relative_intensity": null, "raman_active": true, "kinetic_energy": "Er 52%, Te 33%"}, {"frequency_cm-1": 95, "symmetry": "Au", "relative_intensity": 1, "raman_active": false, "kinetic_energy": "Er 26%, O 25%, Te 22%"}, {"frequency_cm-1": 102, "symmetry": "Au", "relative_intensity": 0, "raman_active": false, "kinetic_energy": "O 36%, Te 31%"}, {"frequency_cm-1": 106, "symmetry": "Ag", "relative_intensity": null, "raman_active": true, "kinetic_energy": "Te 48%, Er 34%, O 19%"}, {"frequency_cm-1": 117, "symmetry": "Ag", "relative_intensity": null, "raman_active": true, "kinetic_energy": "O 54%, Er 30%"}, {"frequency_cm-1": 125, "symmetry": "Au", "relative_intensity": 6, "raman_active": false, "kinetic_energy": "O 34%, Er 27%"}, {"frequency_cm-1": 131, "symmetry": "Ag", "relative_intensity": null, "raman_active": true, "kinetic_energy": "Er 35%, Te 30%, O 27%"}, {"frequency_cm-1": 138, "symmetry": "Ag", "relative_intensity": null, "raman_active": true, "kinetic_energy": "O 74%"}, {"frequency_cm-1": 138, "symmetry": "Au", "relative_intensity": 7, "raman_active": false, "kinetic_energy": "O 35%, Cu 28%, Er 25%"}, {"frequency_cm-1": 152, "symmetry": "Ag", "relative_intensity": null, "raman_active": true, "kinetic_energy": "O 51%, Er 18%, Te 16%"}, {"frequency_cm-1": 159, "symmetry": "Au", "relative_intensity": 12, "raman_active": false, "kinetic_energy": "O 64%, Er 20%"}, {"frequency_cm-1": 165, "symmetry": "Au", "relative_intensity": 9, "raman_active": false, "kinetic_energy": "Cu 31%, Te 25%, O 22%"}, {"frequency_cm-1": 168, "symmetry": "Ag", "relative_intensity": null, "raman_active": true, "kinetic_energy": "Te 37%, Er 28%, O 27%"}, {"frequency_cm-1": 173, "symmetry": "Ag", "relative_intensity": null, "raman_active": true, "kinetic_energy": "O 40%, Te 27%, Er 26%"}, {"frequency_cm-1": 179, "symmetry": "Au", "relative_intensity": 6, "raman_active": false, "kinetic_energy": "O 49%, Cu 30%"}, {"frequency_cm-1": 188, "symmetry": "Au", "relative_intensity": 8, "raman_active": false, "kinetic_energy": "O 49%, Te 19%"}, {"frequency_cm-1": 192, "symmetry": "Au", "relative_intensity": 1, "raman_active": false, "kinetic_energy": "O 60%, Cu 18%"}, {"frequency_cm-1": 192, "symmetry": "Ag", "relative_intensity": null, "raman_active": true, "kinetic_energy": "O 88%", "motion": "turns SO₄ groups"}, {"frequency_cm-1": 198, "symmetry": "Ag", "relative_intensity": null, "raman_active": true, "kinetic_energy": "O 54%, S 17%, Er 16%"}, {"frequency_cm-1": 209, "symmetry": "Au", "relative_intensity": 9, "raman_active": false, "kinetic_energy": "O 57%"}, {"frequency_cm-1": 212, "symmetry": "Au", "relative_intensity": 12, "raman_active": false, "kinetic_energy": "O 72%"}, {"frequency_cm-1": 214, "symmetry": "Ag", "relative_intensity": null, "raman_active": true, "kinetic_energy": "O 75%, S 16%"}, {"frequency_cm-1": 227, "symmetry": "Au", "relative_intensity": 6, "raman_active": false, "kinetic_energy": "O 68%, Cu 18%", "motion": "turns SO₄ groups"}, {"frequency_cm-1": 231, "symmetry": "Ag", "relative_intensity": null, "raman_active": true, "kinetic_energy": "O 91%"}, {"frequency_cm-1": 255, "symmetry": "Au", "relative_intensity": 6, "raman_active": false, "kinetic_energy": "O 90%"}, {"frequency_cm-1": 272, "symmetry": "Ag", "relative_intensity": null, "raman_active": true, "kinetic_energy": "O 85%"}, {"frequency_cm-1": 285, "symmetry": "Au", "relative_intensity": 16, "raman_active": false, "kinetic_energy": "O 62%, Cu 31%"}, {"frequency_cm-1": 318, "symmetry": "Au", "relative_intensity": 20, "raman_active": false, "kinetic_energy": "O 69%, Cu 21%"}, {"frequency_cm-1": 331, "symmetry": "Ag", "relative_intensity": null, "raman_active": true, "kinetic_energy": "O 96%"}, {"frequency_cm-1": 371, "symmetry": "Ag", "relative_intensity": null, "raman_active": true, "kinetic_energy": "O 92%"}, {"frequency_cm-1": 395, "symmetry": "Au", "relative_intensity": 8, "raman_active": false, "kinetic_energy": "O 91%", "motion": "stretches Cu–O"}, {"frequency_cm-1": 398, "symmetry": "Au", "relative_intensity": 1, "raman_active": false, "kinetic_energy": "O 98%", "motion": "bends SO₄ groups"}, {"frequency_cm-1": 430, "symmetry": "Ag", "relative_intensity": null, "raman_active": true, "kinetic_energy": "O 99%", "motion": "bends SO₄ groups"}, {"frequency_cm-1": 437, "symmetry": "Ag", "relative_intensity": null, "raman_active": true, "kinetic_energy": "O 97%"}, {"frequency_cm-1": 445, "symmetry": "Au", "relative_intensity": 21, "raman_active": false, "kinetic_energy": "O 92%"}, {"frequency_cm-1": 462, "symmetry": "Ag", "relative_intensity": null, "raman_active": true, "kinetic_energy": "O 93%"}, {"frequency_cm-1": 492, "symmetry": "Au", "relative_intensity": 7, "raman_active": false, "kinetic_energy": "O 96%", "motion": "bends SO₄ groups"}, {"frequency_cm-1": 497, "symmetry": "Ag", "relative_intensity": null, "raman_active": true, "kinetic_energy": "O 99%", "motion": "bends SO₄ groups"}, {"frequency_cm-1": 498, "symmetry": "Au", "relative_intensity": 22, "raman_active": false, "kinetic_energy": "O 82%"}, {"frequency_cm-1": 577, "symmetry": "Au", "relative_intensity": 6, "raman_active": false, "kinetic_energy": "O 76%, S 24%", "motion": "bends SO₄ groups"}, {"frequency_cm-1": 592, "symmetry": "Ag", "relative_intensity": null, "raman_active": true, "kinetic_energy": "O 77%, S 23%", "motion": "bends SO₄ groups"}, {"frequency_cm-1": 598, "symmetry": "Au", "relative_intensity": 20, "raman_active": false, "kinetic_energy": "O 79%, S 20%", "motion": "bends SO₄ groups"}, {"frequency_cm-1": 598, "symmetry": "Ag", "relative_intensity": null, "raman_active": true, "kinetic_energy": "O 79%, S 21%", "motion": "bends SO₄ groups"}, {"frequency_cm-1": 613, "symmetry": "Au", "relative_intensity": 61, "raman_active": false, "kinetic_energy": "O 90%", "motion": "stretches Te–O"}, {"frequency_cm-1": 625, "symmetry": "Ag", "relative_intensity": null, "raman_active": true, "kinetic_energy": "O 93%", "motion": "stretches Te–O"}, {"frequency_cm-1": 660, "symmetry": "Au", "relative_intensity": 31, "raman_active": false, "kinetic_energy": "O 77%, S 22%", "motion": "bends SO₄ groups"}, {"frequency_cm-1": 661, "symmetry": "Ag", "relative_intensity": null, "raman_active": true, "kinetic_energy": "O 76%, S 24%", "motion": "bends SO₄ groups"}, {"frequency_cm-1": 693, "symmetry": "Au", "relative_intensity": 45, "raman_active": false, "kinetic_energy": "O 90%", "motion": "stretches Te–O"}, {"frequency_cm-1": 705, "symmetry": "Ag", "relative_intensity": null, "raman_active": true, "kinetic_energy": "O 92%", "motion": "stretches Te–O"}, {"frequency_cm-1": 751, "symmetry": "Au", "relative_intensity": 21, "raman_active": false, "kinetic_energy": "O 94%", "motion": "stretches Te–O"}, {"frequency_cm-1": 770, "symmetry": "Ag", "relative_intensity": null, "raman_active": true, "kinetic_energy": "O 94%", "motion": "stretches Te–O"}, {"frequency_cm-1": 994, "symmetry": "Au", "relative_intensity": 13, "raman_active": false, "kinetic_energy": "O 95%", "motion": "stretches S–O"}, {"frequency_cm-1": 1010, "symmetry": "Ag", "relative_intensity": null, "raman_active": true, "kinetic_energy": "O 99%", "motion": "stretches S–O symmetrically"}, {"frequency_cm-1": 1054, "symmetry": "Au", "relative_intensity": 58, "raman_active": false, "kinetic_energy": "O 63%, S 37%", "motion": "stretches S–O antisymmetrically"}, {"frequency_cm-1": 1086, "symmetry": "Ag", "relative_intensity": null, "raman_active": true, "kinetic_energy": "O 59%, S 41%", "motion": "stretches S–O antisymmetrically"}, {"frequency_cm-1": 1116, "symmetry": "Ag", "relative_intensity": null, "raman_active": true, "kinetic_energy": "O 58%, S 42%", "motion": "stretches S–O antisymmetrically"}, {"frequency_cm-1": 1125, "symmetry": "Au", "relative_intensity": 80, "raman_active": false, "kinetic_energy": "O 58%, S 42%", "motion": "stretches S–O antisymmetrically"}, {"frequency_cm-1": 1179, "symmetry": "Ag", "relative_intensity": null, "raman_active": true, "kinetic_energy": "O 56%, S 44%", "motion": "stretches S–O antisymmetrically"}, {"frequency_cm-1": 1187, "symmetry": "Au", "relative_intensity": 100, "raman_active": false, "kinetic_energy": "O 55%, S 44%", "motion": "stretches S–O antisymmetrically"}]}, "ground_state": {"method": "r²SCAN", "program": "our DFT code", "energy_above_hull_meV_per_atom": 0, "magnetic_order_without_4f_moments": "antiferromagnetic"}, "notes_on_the_results": {"notes": ["The second strongest line, at 1125 cm⁻¹, is 80% as strong as the strongest, so a small error could make them change places.", "The Born charges, as means over directions and each element's atoms, are 4.14 for Er, 1.98 for Cu, 3.78 for Te, 3.81 for S and −1.82 for O. A line's dipole needn't follow from the mean Born charges, since their principal values run from 1.54 to 2.39 for Cu, from 2.60 to 4.48 for Te and from −3.35 to −0.91 for O.", "The remaining notes are on the crystal's structure and ground state.", "Without a U, the gap in r²SCAN of a compound with moments on an open d shell can be several times too narrow."]}, "run_times": {"this_property": ["Our DFT code, r²SCAN finite-difference Γ-point phonons with their ground state (42 atoms, 36 k-points, spin-polarised): 3.6 h on 16 vCPUs (AMD EPYC).", "Our DFT code, r²SCAN single point with Berry-phase polarisation, 64 runs (42 atoms, 48 k-points, spin-polarised): 36 to 80 s each on 16 vCPUs, summing to 73 min.", "Our DFT code, HSE06 single point (42 atoms, 12 k-points, spin-polarised): 21 min on 16 vCPUs (AMD EPYC).", "Our DFT code, HSE06 DFPT permittivity and Born charges with their ground state (42 atoms, 12 k-points, spin-polarised): 39 min on 32 vCPUs (AMD EPYC).", "Together these used 103 vCPU-hours."]}}